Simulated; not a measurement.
{"material": "amorphous Si₀.₈Ta₀.₂O₁.₅₃N₀.₃₈ on GaSb", "family": "amorphous insulators on silicon, germanium and other cubic channels", "design": {"channel": "GaSb", "host": "Si", "guest": "Ta", "share": 0.2, "nitrogen": 0.2}, "what": "one periodic stack of amorphous Si₀.₈Ta₀.₂O₁.₅₃N₀.₃₈ and GaSb(001), with two interfaces", "formula": "Ga48Ta12N26O99Sb40Si48", "method": "A stack is periodic, with two abrupt interfaces on GaSb(001), and has no native oxide, interlayer, hydrogen or fixed charge. Both of the channel's faces end in Ga. The insulator has just enough extra anions to take the electrons of the faces' cut bonds. The insulator was melted and quenched between the faces by the learned potential PET-MAD, with every mass set to 25 u, under restraints that keep the channel whole, its back bonds free of anions, the anions apart and the film unpolarised. Then r²SCAN relaxed it for up to about eight steps at one k-point, with the channel's inner planes held, and lined up the two sides by the potentials at their atoms. The insulator's edges are medians over 6 cells of the glass alone, which PET-MAD quenched and r²SCAN relaxed. They are from PBE0 with 1/ε∞ of exact exchange, in one snapshot of PET-MAD's zero-point and 300 K vibrations. The channel's edges are HSE06's at r²SCAN's lattice, with the valence edge raised as spin–orbit coupling raises r²SCAN's. The code is our DFT code, but for the channel's lattice and spin–orbit shift and the glass's ε∞, which are VASP's.", "check_against_measurements": {"summary": "This method failed its check, against internal photoemission from one group on 12 channels and photoemission from seven groups on silicon. Between channels, a change in the insulator's conduction edge over the channel's valence edge was 0.68 eV off (root mean square), where 0.5 was allowed and predicting no change gives 0.70. A change of insulator was 0.69 eV off for electrons, against 0.64, and 0.87 for holes, against 0.92. Without silica, both were about twice as far off as predicting no change. Against internal photoemission, the conduction edges of insulators other than silica lay 0.5 eV too low on silicon, on average, and 0.5 eV too high on germanium. Barriers for holes were 0.7 eV too high on average, and Al₂O₃'s and HfO₂'s on silicon 0.9 to 2.3 eV too high. Nine of the alloy channels weren't compared, SiGe among them. The channel's gap, which the barrier for electrons subtracts, is unchecked, as are the density, the permittivity and the bonds.", "properties": {}}, "caveats": ["The potential feels no long-range field, and it sets where the ions near the interface end up, and so the interface's dipole. Melting eight pairs again in r²SCAN moved their mean barriers by up to 0.7 eV, and the standard errors leave that out.", "A stack has a gap if r²SCAN gives it over 0.3 eV at its one k-point. The others are averaged in, and the mean is unsound if they are the majority.", "By our own rule, a cell is partly crystallised if its cations' strongest Bragg peak is over half a perfect crystal's. Glassy ones have 0.15 to 0.4 of it, and some lie between.", "The hybrid's gaps of these glasses can miss those of real films by about 2 eV either way. Silica's is 9.9 eV against a measured 8.9 (Afanas'ev and Stesmans, 2000)."], "this_stack": {"electron_barrier_ev": 3.054, "hole_barrier_ev": 2.794, "r2scan_gap_at_one_k_point_ev": 0.695}, "mean_of_all_stacks": {"electron_barrier_ev": 2.53, "hole_barrier_ev": 3.318, "percent_with_a_gap": 70.0}, "partly_crystallised": false, "strongest_bragg_peak_of_the_cations": 0.154, "mean_atom_of_the_channel_faces": {"bonds_to_insulator_anions": 1.875, "bonds_to_insulator_cations": 0.188, "bonds_along_the_face": 0.0, "share_with_under_four_bonds": 0.188}, "largest_force_left_ev_angstrom": 0.068, "quench_ps": 14.1, "structure_from_learned_potential": {"lattice_angstrom": [[12.272, 0.0, 0.0], [0.0, 12.272, 0.0], [0.0, 0.0, 34.345]], "sites_fractional": [["Ga", 0.032, 0.0217, 0.4371], ["Ga", 0.279, 0.2564, 0.4565], ["Ga", 0.0589, 0.53, 0.4471], ["Ga", 0.24, 0.7265, 0.4282], ["Ga", 0.5155, 0.015, 0.4431], ["Ga", 0.7896, 0.2927, 0.4464], ["Ga", 0.5, 0.4584, 0.456], ["Ga", 0.7787, 0.7445, 0.4592], ["Sb", 0.1574, 0.3814, 0.4043], ["Sb", 0.3717, 0.1243, 0.4019], ["Sb", 0.1333, 0.8791, 0.3934], ["Sb", 0.4019, 0.6114, 0.4048], ["Sb", 0.6337, 0.3798, 0.4028], ["Sb", 0.8893, 0.1442, 0.4017], ["Sb", 0.6486, 0.8751, 0.409], ["Sb", 0.8945, 0.6298, 0.4074], ["Ga", 0.0156, 0.2663, 0.3579], ["Ga", 0.2581, 0.0071, 0.3538], ["Ga", 0.9993, 0.749, 0.3561], ["Ga", 0.2632, 0.5078, 0.3564], ["Ga", 0.5008, 0.2495, 0.3587], ["Ga", 0.7548, 0.0055, 0.3598], ["Ga", 0.5149, 0.7599, 0.3606], ["Ga", 0.7608, 0.5104, 0.3594], ["Sb", 0.125, 0.125, 0.3126], ["Sb", 0.375, 0.375, 0.3126], ["Sb", 0.125, 0.625, 0.3126], ["Sb", 0.375, 0.875, 0.3126], ["Sb", 0.625, 0.125, 0.3126], ["Sb", 0.875, 0.375, 0.3126], ["Sb", 0.625, 0.625, 0.3126], ["Sb", 0.875, 0.875, 0.3126], ["Ga", 0.0, 0.0, 0.268], ["Ga", 0.25, 0.25, 0.268], ["Ga", 0.0, 0.5, 0.268], ["Ga", 0.25, 0.75, 0.268], ["Ga", 0.5, 0.0, 0.268], ["Ga", 0.75, 0.25, 0.268], ["Ga", 0.5, 0.5, 0.268], ["Ga", 0.75, 0.75, 0.268], ["Sb", 0.125, 0.375, 0.2233], ["Sb", 0.375, 0.125, 0.2233], ["Sb", 0.125, 0.875, 0.2233], ["Sb", 0.375, 0.625, 0.2233], ["Sb", 0.625, 0.375, 0.2233], ["Sb", 0.875, 0.125, 0.2233], ["Sb", 0.625, 0.875, 0.2233], ["Sb", 0.875, 0.625, 0.2233], ["Ga", 0.0, 0.25, 0.1787], ["Ga", 0.25, 0.0, 0.1787], ["Ga", 0.0, 0.75, 0.1787], ["Ga", 0.25, 0.5, 0.1787], ["Ga", 0.5, 0.25, 0.1787], ["Ga", 0.75, 0.0, 0.1787], ["Ga", 0.5, 0.75, 0.1787], ["Ga", 0.75, 0.5, 0.1787], ["Sb", 0.125, 0.125, 0.134], ["Sb", 0.375, 0.375, 0.134], ["Sb", 0.125, 0.625, 0.134], ["Sb", 0.375, 0.875, 0.134], ["Sb", 0.625, 0.125, 0.134], ["Sb", 0.875, 0.375, 0.134], ["Sb", 0.625, 0.625, 0.134], ["Sb", 0.875, 0.875, 0.134], ["Ga", 0.9926, 0.0062, 0.0871], ["Ga", 0.253, 0.2464, 0.0894], ["Ga", 0.9951, 0.5029, 0.0903], ["Ga", 0.2393, 0.7606, 0.0889], ["Ga", 0.496, 0.0008, 0.0904], ["Ga", 0.7477, 0.2511, 0.0883], ["Ga", 0.4953, 0.5004, 0.0894], ["Ga", 0.7541, 0.7469, 0.0897], ["Sb", 0.1109, 0.3622, 0.0504], ["Sb", 0.3654, 0.1103, 0.0434], ["Sb", 0.1163, 0.884, 0.0399], ["Sb", 0.359, 0.6249, 0.0471], ["Sb", 0.6198, 0.3783, 0.0442], ["Sb", 0.8588, 0.1254, 0.0388], ["Sb", 0.6213, 0.8737, 0.0487], ["Sb", 0.8503, 0.6031, 0.0439], ["Ga", 0.9443, 0.2955, 0.9988], ["Ga", 0.2311, 0.0169, 0.988], ["Ga", 0.9623, 0.7539, 0.0104], ["Ga", 0.1961, 0.5247, 0.0122], ["Ga", 0.5025, 0.2355, 0.0057], ["Ga", 0.6966, 0.0168, 0.9969], ["Ga", 0.51, 0.7287, 0.0079], ["Ga", 0.6951, 0.5087, 0.9875], ["N", 0.1604, 0.3903, 0.8594], ["N", 0.9731, 0.6157, 0.6162], ["Si", 0.9446, 0.652, 0.803], ["N", 0.8437, 0.7884, 0.5052], ["O", 0.6145, 0.1658, 0.6603], ["O", 0.7055, 0.512, 0.814], ["N", 0.8322, 0.7642, 0.5878], ["Si", 0.9474, 0.8817, 0.5006], ["O", 0.0522, 0.969, 0.7994], ["Si", 0.898, 0.2663, 0.581], ["O", 0.4329, 0.3197, 0.471], ["O", 0.4748, 0.2649, 0.9539], ["O", 0.2284, 0.3267, 0.6599], ["N", 0.5878, 0.6158, 0.9781], ["Ta", 0.4247, 0.8642, 0.6902], ["Si", 0.2617, 0.395, 0.8945], ["Ta", 0.0569, 0.5554, 0.5743], ["Ta", 0.5429, 0.6778, 0.9306], ["O", 0.5757, 0.1483, 0.4598], ["N", 0.2524, 0.7451, 0.9269], ["O", 0.5058, 0.9836, 0.676], ["Ta", 0.341, 0.1849, 0.7483], ["O", 0.2863, 0.7811, 0.5113], ["O", 0.659, 0.2274, 0.9114], ["O", 0.6269, 0.9409, 0.8791], ["O", 0.2786, 0.8506, 0.67], ["N", 0.474, 0.948, 0.5583], ["O", 0.6751, 0.9329, 0.9546], ["Si", 0.9428, 0.3, 0.7658], ["O", 0.5745, 0.2665, 0.5931], ["O", 0.8487, 0.3739, 0.484], ["O", 0.4183, 0.717, 0.5788], ["Si", 0.3415, 0.2768, 0.6766], ["Ta", 0.1257, 0.1587, 0.7944], ["O", 0.9719, 0.2962, 0.5425], ["Si", 0.811, 0.8519, 0.5492], ["N", 0.1732, 0.4958, 0.7528], ["Si", 0.5174, 0.2272, 0.4912], ["Si", 0.7992, 0.8925, 0.7095], ["O", 0.872, 0.8419, 0.6732], ["N", 0.1775, 0.077, 0.8433], ["O", 0.6149, 0.7076, 0.7876], ["O", 0.559, 0.429, 0.7631], ["Ta", 0.9094, 0.5013, 0.6452], ["Ta", 0.741, 0.2168, 0.8248], ["O", 0.6244, 0.3218, 0.8291], ["N", 0.9702, 0.5609, 0.8403], ["O", 0.0126, 0.1891, 0.7578], ["Ta", 0.4251, 0.806, 0.5358], ["O", 0.6782, 0.636, 0.4667], ["N", 0.2559, 0.9425, 0.941], ["Si", 0.2377, 0.9339, 0.7548], ["O", 0.3084, 0.1552, 0.6953], ["O", 0.9306, 0.1421, 0.593], ["Si", 0.7162, 0.6218, 0.7887], ["O", 0.8768, 0.8, 0.9706], ["O", 0.0422, 0.8529, 0.9313], ["Ta", 0.7814, 0.3242, 0.9182], ["Si", 0.3553, 0.8426, 0.9325], ["Si", 0.4335, 0.4292, 0.7483], ["N", 0.8247, 0.2658, 0.7849], ["O", 0.4792, 0.0121, 0.8334], ["O", 0.2964, 0.5508, 0.8345], ["O", 0.5328, 0.7335, 0.5097], ["O", 0.3705, 0.4091, 0.7894], ["O", 0.0817, 0.7617, 0.6639], ["N", 0.0026, 0.9279, 0.6079], ["Si", 0.0254, 0.4645, 0.9554], ["O", 0.8726, 0.2536, 0.9528], ["O", 0.5319, 0.5199, 0.5024], ["N", 0.9062, 0.956, 0.5407], ["O", 0.6027, 0.1286, 0.9786], ["O", 0.5016, 0.779, 0.727], ["O", 0.9881, 0.022, 0.8752], ["O", 0.1551, 0.6583, 0.4685], ["O", 0.6631, 0.7538, 0.9105], ["O", 0.5117, 0.5127, 0.8313], ["Si", 0.6511, 0.2293, 0.5586], ["N", 0.0296, 0.3901, 0.7958], ["O", 0.4618, 0.1098, 0.7677], ["Si", 0.7396, 0.6451, 0.7068], ["N", 0.6356, 0.3894, 0.656], ["O", 0.9059, 0.697, 0.9037], ["O", 0.6514, 0.1106, 0.8009], ["O", 0.0727, 0.8325, 0.5045], ["O", 0.2618, 0.5114, 0.9179], ["O", 0.1377, 0.6636, 0.5469], ["O", 0.4393, 0.955, 0.4857], ["Si", 0.6291, 0.5164, 0.6445], ["Si", 0.6316, 0.0343, 0.6643], ["O", 0.0816, 0.3389, 0.9599], ["Ta", 0.9976, 0.3957, 0.8531], ["O", 0.9397, 0.5019, 0.5423], ["O", 0.4952, 0.0867, 0.9081], ["O", 0.9557, 0.3912, 0.7306], ["O", 0.0872, 0.0795, 0.549], ["N", 0.4577, 0.7842, 0.958], ["Si", 0.156, 0.2359, 0.945], ["Si", 0.6987, 0.8832, 0.9129], ["O", 0.1573, 0.8685, 0.8688], ["O", 0.8012, 0.1062, 0.8599], ["Si", 0.5037, 0.6904, 0.6156], ["O", 0.2194, 0.2184, 0.5029], ["O", 0.9307, 0.932, 0.458], ["N", 0.3917, 0.3193, 0.7219], ["Ta", 0.9556, 0.8018, 0.6306], ["O", 0.9359, 0.4481, 0.9895], ["O", 0.3828, 0.5402, 0.7296], ["N", 0.9799, 0.4732, 0.9085], ["O", 0.6347, 0.9881, 0.6183], ["O", 0.2584, 0.2924, 0.9238], ["O", 0.4614, 0.7597, 0.6512], ["Si", 0.4085, 0.0302, 0.5242], ["N", 0.1163, 0.571, 0.9675], ["O", 0.89, 0.9069, 0.7467], ["O", 0.7417, 0.5595, 0.616], ["O", 0.6211, 0.7369, 0.6024], ["O", 0.9026, 0.3669, 0.6132], ["Si", 0.1912, 0.6204, 0.927], ["O", 0.4524, 0.6039, 0.8936], ["O", 0.2285, 0.6936, 0.7189], ["Si", 0.1585, 0.9435, 0.8307], ["Si", 0.9514, 0.3972, 0.513], ["Si", 0.4088, 0.5221, 0.859], ["O", 0.6912, 0.6221, 0.5448], ["O", 0.8487, 0.597, 0.6838], ["Si", 0.5018, 0.9827, 0.8786], ["O", 0.2157, 0.0686, 0.7591], ["O", 0.6857, 0.8954, 0.5499], ["O", 0.2363, 0.5295, 0.6734], ["Si", 0.9436, 0.8913, 0.7891], ["Si", 0.7285, 0.6701, 0.5877], ["O", 0.1053, 0.6463, 0.8926], ["O", 0.4362, 0.2795, 0.6455], ["O", 0.0277, 0.2171, 0.8401], ["Si", 0.0705, 0.1224, 0.8708], ["O", 0.6394, 0.6087, 0.6791], ["Si", 0.8635, 0.9907, 0.864], ["O", 0.9999, 0.7728, 0.8004], ["O", 0.1443, 0.8805, 0.7279], ["O", 0.4188, 0.8864, 0.8928], ["Si", 0.1657, 0.8545, 0.916], ["Si", 0.0339, 0.4771, 0.7555], ["O", 0.2443, 0.8927, 0.7997], ["Si", 0.5478, 0.033, 0.7933], ["Si", 0.5565, 0.1762, 0.9352], ["Si", 0.1776, 0.7945, 0.6928], ["N", 0.1505, 0.4638, 0.6003], ["O", 0.5193, 0.5608, 0.6208], ["N", 0.832, 0.9015, 0.9009], ["O", 0.1777, 0.1562, 0.9806], ["N", 0.7222, 0.7784, 0.7237], ["O", 0.9736, 0.5918, 0.762], ["O", 0.7744, 0.2653, 0.5649], ["N", 0.7241, 0.9955, 0.6956], ["O", 0.6105, 0.2855, 0.5172], ["O", 0.8185, 0.6873, 0.8058], ["Si", 0.2551, 0.5653, 0.7183], ["O", 0.1332, 0.049, 0.4732], ["N", 0.2347, 0.263, 0.7851], ["Si", 0.9157, 0.8142, 0.9261], ["O", 0.7385, 0.5729, 0.7459], ["O", 0.279, 0.0238, 0.5304], ["O", 0.8479, 0.3318, 0.8649], ["O", 0.382, 0.3985, 0.875], ["Si", 0.1594, 0.736, 0.509], ["N", 0.7308, 0.4473, 0.9407], ["O", 0.3549, 0.931, 0.7356], ["Si", 0.5714, 0.2793, 0.6408], ["Si", 0.1748, 0.0965, 0.5144], ["Si", 0.1665, 0.4407, 0.6482], ["Ta", 0.2252, 0.429, 0.8047], ["Si", 0.6084, 0.8009, 0.7535], ["Si", 0.5981, 0.4375, 0.8091], ["Si", 0.61, 0.983, 0.5727], ["Si", 0.9826, 0.6006, 0.8875], ["O", 0.6397, 0.0986, 0.5522], ["O", 0.4404, 0.1562, 0.5199], ["O", 0.0842, 0.1742, 0.9127], ["O", 0.0557, 0.4336, 0.4872], ["O", 0.5899, 0.9209, 0.7734], ["O", 0.8572, 0.9281, 0.8224], ["Si", 0.9847, 0.0288, 0.5743], ["O", 0.0422, 0.452, 0.6674], ["Si", 0.6134, 0.6221, 0.5069]]}, "structure_after_r2scan": {"lattice_angstrom": [[12.272, 0.0, 0.0], [0.0, 12.272, 0.0], [0.0, 0.0, 34.345]], "sites_fractional": [["Ga", 0.0308, 0.0113, 0.4357], ["Ga", 0.2762, 0.2511, 0.4569], ["Ga", 0.057, 0.5219, 0.4459], ["Ga", 0.2522, 0.7295, 0.436], ["Ga", 0.5123, 0.0089, 0.4409], ["Ga", 0.7886, 0.285, 0.4448], ["Ga", 0.4961, 0.4543, 0.4547], ["Ga", 0.7781, 0.7351, 0.458], ["Sb", 0.1586, 0.3765, 0.4041], ["Sb", 0.3688, 0.121, 0.4014], ["Sb", 0.1398, 0.8708, 0.395], ["Sb", 0.4001, 0.6084, 0.4051], ["Sb", 0.6337, 0.3753, 0.4029], ["Sb", 0.8905, 0.1387, 0.4013], ["Sb", 0.6488, 0.871, 0.4089], ["Sb", 0.895, 0.6244, 0.4067], ["Ga", 0.014, 0.2645, 0.3578], ["Ga", 0.2551, 0.0037, 0.3537], ["Ga", 0.0003, 0.7477, 0.3566], ["Ga", 0.2618, 0.5069, 0.3564], ["Ga", 0.4999, 0.2481, 0.3588], ["Ga", 0.7536, 0.0038, 0.3597], ["Ga", 0.5142, 0.7586, 0.3607], ["Ga", 0.7591, 0.5079, 0.3595], ["Sb", 0.125, 0.125, 0.3126], ["Sb", 0.375, 0.375, 0.3126], ["Sb", 0.125, 0.625, 0.3126], ["Sb", 0.375, 0.875, 0.3126], ["Sb", 0.625, 0.125, 0.3126], ["Sb", 0.875, 0.375, 0.3126], ["Sb", 0.625, 0.625, 0.3126], ["Sb", 0.875, 0.875, 0.3126], ["Ga", 0.0, 0.0, 0.268], ["Ga", 0.25, 0.25, 0.268], ["Ga", 0.0, 0.5, 0.268], ["Ga", 0.25, 0.75, 0.268], ["Ga", 0.5, 0.0, 0.268], ["Ga", 0.75, 0.25, 0.268], ["Ga", 0.5, 0.5, 0.268], ["Ga", 0.75, 0.75, 0.268], ["Sb", 0.125, 0.375, 0.2233], ["Sb", 0.375, 0.125, 0.2233], ["Sb", 0.125, 0.875, 0.2233], ["Sb", 0.375, 0.625, 0.2233], ["Sb", 0.625, 0.375, 0.2233], ["Sb", 0.875, 0.125, 0.2233], ["Sb", 0.625, 0.875, 0.2233], ["Sb", 0.875, 0.625, 0.2233], ["Ga", 0.0, 0.25, 0.1787], ["Ga", 0.25, 0.0, 0.1787], ["Ga", 0.0, 0.75, 0.1787], ["Ga", 0.25, 0.5, 0.1787], ["Ga", 0.5, 0.25, 0.1787], ["Ga", 0.75, 0.0, 0.1787], ["Ga", 0.5, 0.75, 0.1787], ["Ga", 0.75, 0.5, 0.1787], ["Sb", 0.125, 0.125, 0.134], ["Sb", 0.375, 0.375, 0.134], ["Sb", 0.125, 0.625, 0.134], ["Sb", 0.375, 0.875, 0.134], ["Sb", 0.625, 0.125, 0.134], ["Sb", 0.875, 0.375, 0.134], ["Sb", 0.625, 0.625, 0.134], ["Sb", 0.875, 0.875, 0.134], ["Ga", 0.992, 0.0065, 0.0866], ["Ga", 0.2526, 0.2458, 0.0892], ["Ga", 0.9936, 0.5034, 0.0896], ["Ga", 0.2394, 0.7602, 0.0886], ["Ga", 0.4959, 0.9996, 0.0896], ["Ga", 0.7474, 0.2505, 0.0876], ["Ga", 0.4946, 0.5, 0.089], ["Ga", 0.7538, 0.7467, 0.0891], ["Sb", 0.1093, 0.3608, 0.0493], ["Sb", 0.3623, 0.108, 0.0423], ["Sb", 0.1156, 0.8835, 0.0391], ["Sb", 0.3567, 0.6225, 0.0458], ["Sb", 0.6179, 0.3762, 0.0432], ["Sb", 0.8563, 0.1224, 0.0378], ["Sb", 0.6183, 0.869, 0.0471], ["Sb", 0.8479, 0.6016, 0.0422], ["Ga", 0.9432, 0.2916, 0.9979], ["Ga", 0.2282, 0.0138, 0.9866], ["Ga", 0.9566, 0.7581, 0.0109], ["Ga", 0.1935, 0.5217, 0.0103], ["Ga", 0.5, 0.2319, 0.005], ["Ga", 0.6925, 0.0119, 0.9957], ["Ga", 0.506, 0.7251, 0.006], ["Ga", 0.6921, 0.5059, 0.9859], ["N", 0.1554, 0.3843, 0.8567], ["N", 0.9696, 0.607, 0.6138], ["Si", 0.9355, 0.6478, 0.8021], ["N", 0.8413, 0.7802, 0.5041], ["O", 0.601, 0.1572, 0.6599], ["O", 0.6994, 0.5047, 0.8109], ["N", 0.8266, 0.7571, 0.5868], ["Si", 0.9426, 0.8752, 0.4991], ["O", 0.044, 0.9633, 0.7973], ["Si", 0.8924, 0.2577, 0.5791], ["O", 0.4284, 0.3151, 0.4697], ["O", 0.4692, 0.2587, 0.9532], ["O", 0.219, 0.3169, 0.6574], ["N", 0.582, 0.6102, 0.9764], ["Ta", 0.415, 0.8531, 0.6861], ["Si", 0.2564, 0.3913, 0.892], ["Ta", 0.055, 0.5508, 0.5716], ["Ta", 0.5369, 0.6723, 0.9287], ["O", 0.5713, 0.1423, 0.4579], ["N", 0.2471, 0.741, 0.9247], ["O", 0.498, 0.9702, 0.6715], ["Ta", 0.3335, 0.1771, 0.7458], ["O", 0.2819, 0.771, 0.5008], ["O", 0.654, 0.2224, 0.911], ["O", 0.6221, 0.934, 0.8774], ["O", 0.2665, 0.8481, 0.6673], ["N", 0.4721, 0.9406, 0.5545], ["O", 0.6676, 0.9299, 0.953], ["Si", 0.9327, 0.2992, 0.7641], ["O", 0.5675, 0.2493, 0.5909], ["O", 0.8482, 0.3678, 0.4818], ["O", 0.4206, 0.7128, 0.5716], ["Si", 0.3328, 0.2681, 0.6739], ["Ta", 0.1147, 0.1485, 0.7903], ["O", 0.9668, 0.2877, 0.5407], ["Si", 0.8076, 0.8438, 0.5479], ["N", 0.1665, 0.49, 0.7509], ["Si", 0.5131, 0.2217, 0.489], ["Si", 0.7905, 0.8851, 0.7072], ["O", 0.8669, 0.8356, 0.6718], ["N", 0.1706, 0.0706, 0.8404], ["O", 0.6051, 0.6981, 0.7837], ["O", 0.5525, 0.417, 0.761], ["Ta", 0.9031, 0.494, 0.6423], ["Ta", 0.7327, 0.2095, 0.823], ["O", 0.6175, 0.315, 0.8284], ["N", 0.9605, 0.5579, 0.8395], ["O", 0.0014, 0.1884, 0.7555], ["Ta", 0.4227, 0.8029, 0.5286], ["O", 0.6796, 0.6243, 0.4652], ["N", 0.2512, 0.9369, 0.9399], ["Si", 0.2322, 0.923, 0.7528], ["O", 0.2993, 0.1472, 0.6932], ["O", 0.9242, 0.1334, 0.5917], ["Si", 0.7079, 0.6143, 0.7851], ["O", 0.8707, 0.8032, 0.971], ["O", 0.0373, 0.8486, 0.931], ["Ta", 0.777, 0.3181, 0.9172], ["Si", 0.3503, 0.8375, 0.9306], ["Si", 0.4268, 0.4182, 0.7464], ["N", 0.8154, 0.2653, 0.7842], ["O", 0.4752, 0.0053, 0.8315], ["O", 0.2922, 0.543, 0.8306], ["O", 0.5324, 0.7329, 0.5031], ["O", 0.3643, 0.3933, 0.7875], ["O", 0.0736, 0.7495, 0.6631], ["N", 0.9982, 0.9189, 0.6069], ["Si", 0.022, 0.4597, 0.954], ["O", 0.8656, 0.2497, 0.9529], ["O", 0.525, 0.5176, 0.501], ["N", 0.9022, 0.9483, 0.5395], ["O", 0.5981, 0.1238, 0.978], ["O", 0.4946, 0.7691, 0.7224], ["O", 0.9815, 0.0206, 0.8744], ["O", 0.1446, 0.6498, 0.4667], ["O", 0.659, 0.7488, 0.9104], ["O", 0.5058, 0.5054, 0.8281], ["Si", 0.6463, 0.2198, 0.556], ["N", 0.0197, 0.3893, 0.7942], ["O", 0.4541, 0.1018, 0.7659], ["Si", 0.7319, 0.6362, 0.7035], ["N", 0.6267, 0.3802, 0.6521], ["O", 0.8999, 0.6908, 0.9057], ["O", 0.6459, 0.1022, 0.7983], ["O", 0.0687, 0.827, 0.5034], ["O", 0.2558, 0.509, 0.9143], ["O", 0.1411, 0.661, 0.5459], ["O", 0.4296, 0.9471, 0.4831], ["Si", 0.621, 0.5076, 0.6408], ["Si", 0.6231, 0.0262, 0.6615], ["O", 0.0751, 0.3327, 0.9589], ["Ta", 0.9907, 0.3913, 0.851], ["O", 0.9372, 0.4952, 0.5405], ["O", 0.4917, 0.0813, 0.9065], ["O", 0.9463, 0.3909, 0.7293], ["O", 0.0838, 0.0721, 0.5491], ["N", 0.4526, 0.7793, 0.9563], ["Si", 0.1515, 0.2326, 0.9428], ["Si", 0.6934, 0.8784, 0.9116], ["O", 0.1484, 0.8651, 0.8675], ["O", 0.7926, 0.1017, 0.8596], ["Si", 0.4958, 0.6829, 0.6113], ["O", 0.2151, 0.2125, 0.503], ["O", 0.9262, 0.9254, 0.4566], ["N", 0.384, 0.3108, 0.7189], ["Ta", 0.9496, 0.7937, 0.6294], ["O", 0.9336, 0.4445, 0.9887], ["O", 0.3767, 0.5309, 0.729], ["N", 0.9763, 0.4688, 0.9073], ["O", 0.6302, 0.9866, 0.6148], ["O", 0.2538, 0.2925, 0.923], ["O", 0.441, 0.7457, 0.6464], ["Si", 0.4029, 0.0243, 0.5218], ["N", 0.1143, 0.5653, 0.9657], ["O", 0.879, 0.9004, 0.7456], ["O", 0.7352, 0.5515, 0.6133], ["O", 0.6159, 0.732, 0.6033], ["O", 0.8977, 0.358, 0.6112], ["Si", 0.1854, 0.617, 0.9246], ["O", 0.4482, 0.5997, 0.8903], ["O", 0.2286, 0.6866, 0.7156], ["Si", 0.1512, 0.9371, 0.8287], ["Si", 0.9494, 0.3899, 0.5114], ["Si", 0.4039, 0.5168, 0.8559], ["O", 0.6807, 0.6224, 0.5436], ["O", 0.8422, 0.591, 0.6806], ["Si", 0.4976, 0.9774, 0.8767], ["O", 0.2093, 0.0578, 0.7567], ["O", 0.6817, 0.8856, 0.548], ["O", 0.2312, 0.5181, 0.6721], ["Si", 0.9338, 0.8863, 0.7878], ["Si", 0.7216, 0.6651, 0.5867], ["O", 0.0975, 0.6438, 0.8911], ["O", 0.4268, 0.271, 0.6425], ["O", 0.0215, 0.2113, 0.8366], ["Si", 0.066, 0.1186, 0.8679], ["O", 0.6314, 0.5979, 0.6762], ["Si", 0.8574, 0.9872, 0.8633], ["O", 0.9894, 0.7693, 0.8009], ["O", 0.1367, 0.8692, 0.7269], ["O", 0.4142, 0.8822, 0.8912], ["Si", 0.1597, 0.8507, 0.9146], ["Si", 0.0269, 0.4753, 0.7537], ["O", 0.2356, 0.883, 0.7979], ["Si", 0.5416, 0.0249, 0.7907], ["Si", 0.5513, 0.1704, 0.9344], ["Si", 0.1703, 0.7863, 0.6908], ["N", 0.1446, 0.4588, 0.5983], ["O", 0.5131, 0.5532, 0.6162], ["N", 0.8272, 0.897, 0.9001], ["O", 0.172, 0.1511, 0.978], ["N", 0.7147, 0.7695, 0.7207], ["O", 0.9691, 0.5907, 0.761], ["O", 0.7688, 0.2572, 0.5631], ["N", 0.7152, 0.9868, 0.6927], ["O", 0.6052, 0.2794, 0.5154], ["O", 0.8085, 0.6815, 0.8028], ["Si", 0.2505, 0.5571, 0.7164], ["O", 0.1261, 0.045, 0.4731], ["N", 0.2227, 0.2535, 0.7812], ["Si", 0.9102, 0.811, 0.9262], ["O", 0.7322, 0.564, 0.7428], ["O", 0.2741, 0.016, 0.5293], ["O", 0.8443, 0.3259, 0.8641], ["O", 0.3769, 0.3941, 0.8728], ["Si", 0.1529, 0.7283, 0.5066], ["N", 0.7268, 0.4416, 0.9395], ["O", 0.3489, 0.918, 0.7332], ["Si", 0.5621, 0.2691, 0.6382], ["Si", 0.1696, 0.0906, 0.514], ["Si", 0.1596, 0.4322, 0.6463], ["Ta", 0.2195, 0.4209, 0.8022], ["Si", 0.5996, 0.7923, 0.7497], ["Si", 0.5927, 0.4291, 0.8065], ["Si", 0.6064, 0.9763, 0.5693], ["Si", 0.975, 0.5967, 0.8867], ["O", 0.638, 0.0896, 0.5474], ["O", 0.4347, 0.1494, 0.5169], ["O", 0.0822, 0.1749, 0.909], ["O", 0.0557, 0.4257, 0.4864], ["O", 0.5807, 0.9119, 0.7705], ["O", 0.8498, 0.9263, 0.8214], ["Si", 0.9799, 0.0206, 0.5733], ["O", 0.0351, 0.4444, 0.665], ["Si", 0.6096, 0.6174, 0.5043]]}, "definitions": "The barrier for holes is the channel's valence edge less the insulator's, and that for electrons is the insulator's conduction edge less the channel's. By our own rule, the glass's valence edge passes over one filled level for every 20 anions, which in oxides usually puts it 0.2 to 0.7 eV under the highest, and with nitrogen can put it further. Its conduction edge passes over up to as many empty levels that are spread over fewer than ten atoms.", "run_times": ["r²SCAN and HSE06 on the channel's crystal in our DFT code (8 atoms): 64 s on 16 vCPUs (AMD EPYC).", "melt, quench and vibrations of the glass with PET-MAD, 6 runs (116 atoms): 1,273 to 3,053 s each on 4 vCPUs (AMD EPYC, Intel Xeon).", "r²SCAN relaxation of the glass in our DFT code, 6 runs (116 atoms): 181 to 275 s each on 16 vCPUs (AMD EPYC, Intel Xeon).", "levels of the glass in our DFT code, once with HSE06 and twice with dielectric-dependent PBE0, 6 runs (116 atoms): 162 to 408 s each on 16 vCPUs (AMD EPYC, Intel Xeon).", "melt and quench of the insulator on the channel with PET-MAD, 10 runs (273 atoms): 1,223 to 1,454 s each on 16 vCPUs (AMD EPYC).", "r²SCAN relaxation of the stack in our DFT code, 10 runs (273 atoms): 373 to 966 s each on 16 vCPUs (AMD EPYC, Intel Xeon)."]}